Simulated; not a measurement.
{"material": "amorphous SiO₂/largely crystalline HfO₂ with an oxide layer of 75% Sc and 25% Zr", "family": "dipole layers between amorphous silica and largely crystalline hafnia", "design": {"dopant": "Sc", "codopant": "Zr", "share": 25}, "added_cations_1e14_per_cm2": {"Sc": 5.44, "Zr": 1.81}, "method": "Learned potentials made this structure. NEP89 quenched the two films, and PET-MAD relaxed them, and then, with every mass set to 25 u, melted the middle of the stack at 5000 K, held it at 3200 K for 4.5 ps, cooled it to 1400 K in 9 ps and then to 100 K, and relaxed it. r²SCAN at 500 eV (PAW, Γ point, dipole correction) then relaxed it for up to 12 steps, towards 0.12 eV/Å. Atoms tagged 0 stayed where the potentials put them, and those tagged 2 moved as one body. The undoped stacks' and crystalline oxides' values were calculated beforehand in the DFT code, with the same PAW files. A threshold shift is the vacuum step of a blank, which is the same stack with a layer of HfO₂, less this stack's.", "check_against_measurements": "This method missed its check: for six elements, differences between mean shifts were 0.32 V off, where 0.25 was allowed and predicting no change gives 0.44. That supports a large change's direction, and not its size. The other quantities are unchecked. Measured with Sc alone, in other stacks: −0.05 V for a whole film of its oxide, with fixed charge taken out (Adachi et al., ECS Transactions 11(4), 157, 2007). No measured shift was compared for Zr.", "limits": "There is no silicon channel, gate metal or fixed charge, and the layer was put at the interface by hand. The potentials have no explicit long-range electrostatics. PET-MAD's energies favour large dipoles more than r²SCAN's do, so it probably exaggerates differences between layers. The slab's free faces can set its gap. The melt's height is fixed by an assumed volume for each oxide, which the added thickness mostly repeats.", "note": "This is one small glass. Its step scatters from glass to glass by 0.6 to 1.2 V, depending on the layer, so only the mean of many is a prediction. A state's shares are as the DFT code divides it among the atoms, and another division would give other shares.", "zero_of_the_shifts": "The blank only adds HfO₂ to HfO₂, which should shift nothing, yet its vacuum step lies 0.26 ± 0.05 V from that of the stack with no layer, for an unknown cause. So the zero of these shifts is unsure by about that much, and those from the blank were mostly more negative than the measured ones. This layer's mean shift is negative from the blank and positive from the stack with no layer, so the calculation doesn't show which way it moves a threshold.", "threshold_shift_of_all_cells_V": {"mean": -0.124, "standard_error": 0.065, "cells": 127, "mean_from_the_stack_with_no_layer": 0.14}, "r2SCAN": {"vacuum_step_hafnia_less_silica_eV": -1.879, "slab_gap_eV": 3.973, "highest_filled_state_shares": {"O": 0.95, "Si": 0.02, "Hf": 0.0, "Sc": 0.03, "Zr": 0.0}, "lowest_empty_state_shares": {"O": 0.4, "Si": 0.0, "Hf": 0.55, "Sc": 0.02, "Zr": 0.03}, "threshold_shift_V": 0.257, "largest_force_left_eV_per_angstrom": 0.082, "dopants": {"Sc": {"effective_coordination_number": 4.73, "oxygen_bond_angstrom": 2.063, "share_of_its_oxygens_on_Si": 0.48, "share_of_its_oxygens_on_Hf": 0.56}, "Zr": {"effective_coordination_number": 4.9, "oxygen_bond_angstrom": 2.064, "share_of_its_oxygens_on_Si": 0.55, "share_of_its_oxygens_on_Hf": 0.45}}, "Si_O_Si_bridges": 39, "oxygens_on_one_Si": 18, "O_O_bonds": 0}, "structure_from_the_learned_potentials": {"cell_angstrom": [10.5, 10.5, 29.0], "elements": "O Si O Si O O O Si Si Si Si O O O O O O O Si O O O O O O O O Si Si O O O Si Si Si Si O O O O O Si O Si Si O O Si O O O Si Si Si O O Si O O O O O O O O O O Si Si O O Si O O O O Hf O Hf O Hf O O O O O O O Hf O O O O Hf O Hf Hf Hf Hf Hf O O O O O O O O Hf Hf O O O O O O O O Hf Hf O O Hf O Hf O O Hf O Hf O Hf O O Hf O Hf O Hf Hf O Hf O O O O O Sc Sc O O Sc Zr O O O O O Sc O Zr Sc O Sc O", "tags": "111000110111011110001100110111010010110011110001111000000001000001000001122112111111121221121221221122221211112111222112122222222112112122121122111111111111111111111", "positions_angstrom": [[6.604, 3.102, 13.102], [1.303, 9.869, 18.6], [6.995, 2.135, 10.49], [8.991, 2.382, 6.497], [5.299, 9.043, 7.396], [9.316, 6.219, 5.411], [3.497, 0.64, 14.802], [10.287, 10.275, 10.542], [4.609, 7.704, 7.979], [3.077, 3.085, 11.314], [6.007, 2.26, 11.849], [1.326, 10.29, 10.04], [9.418, 9.768, 7.758], [10.321, 0.932, 14.562], [6.901, 5.637, 9.797], [2.421, 3.639, 12.661], [4.268, 5.326, 9.608], [3.86, 3.095, 8.284], [1.38, 1.75, 6.856], [6.755, 5.609, 5.404], [10.228, 10.353, 12.154], [4.973, 7.703, 9.551], [10.026, 8.776, 5.41], [5.055, 3.831, 6.145], [4.704, 3.146, 11.355], [9.13, 0.764, 9.887], [8.08, 2.36, 7.851], [5.45, 6.256, 10.17], [9.972, 6.172, 11.555], [1.012, 6.587, 11.641], [10.437, 7.407, 7.609], [0.856, 9.18, 14.416], [5.292, 5.45, 6.077], [2.692, 6.386, 6.428], [2.53, 0.747, 9.547], [8.342, 5.941, 9.037], [5.362, 6.497, 11.77], [9.528, 5.568, 10.09], [0.071, 2.704, 6.769], [8.96, 0.892, 5.792], [2.291, 3.948, 10.112], [10.122, 10.058, 13.729], [9.986, 5.038, 12.832], [9.197, 5.254, 14.263], [9.948, 10.167, 6.26], [8.339, 5.241, 7.596], [8.464, 3.611, 5.578], [7.72, 1.394, 9.219], [9.593, 6.784, 14.827], [9.27, 3.993, 15.193], [8.611, 1.678, 17.596], [4.161, 2.634, 6.762], [5.199, 0.071, 7.911], [8.218, 5.172, 5.977], [0.951, 0.298, 6.258], [2.693, 2.35, 6.09], [10.4, 7.28, 5.978], [2.547, 5.174, 7.521], [3.906, 0.121, 8.889], [10.009, 8.737, 10.104], [8.208, 7.57, 8.878], [5.4, 6.366, 7.444], [3.919, 6.022, 5.394], [6.625, 0.3, 8.619], [1.715, 1.569, 8.419], [2.817, 1.539, 10.915], [4.995, 1.237, 6.785], [9.597, 8.398, 8.608], [3.162, 4.442, 8.849], [3.12, 7.67, 7.322], [1.366, 6.71, 5.576], [4.652, 7.307, 12.989], [3.219, 1.436, 17.515], [1.804, 9.725, 23.602], [1.805, 6.227, 23.606], [0.154, 4.417, 18.03], [4.022, 4.484, 19.513], [1.803, 2.724, 23.602], [4.072, 7.952, 19.527], [4.236, 3.52, 15.346], [4.155, 1.07, 19.438], [0.064, 6.223, 19.944], [1.27, 9.527, 17.002], [5.34, 4.379, 18.063], [2.696, 4.483, 17.779], [4.209, 4.477, 21.593], [8.052, 2.774, 19.819], [9.459, 4.483, 21.591], [2.955, 7.976, 23.178], [5.314, 9.721, 19.849], [0.285, 9.177, 19.677], [9.463, 7.975, 21.593], [1.549, 5.876, 14.961], [2.952, 0.975, 23.175], [6.73, 0.978, 21.789], [9.18, 4.569, 19.482], [0.369, 9.725, 22.073], [5.62, 6.227, 22.077], [1.334, 6.032, 18.342], [9.108, 7.923, 19.168], [9.456, 0.982, 21.59], [1.484, 4.477, 21.788], [9.496, 9.729, 23.541], [9.494, 2.73, 23.542], [10.376, 7.307, 17.561], [9.497, 6.227, 23.548], [8.172, 9.878, 19.176], [5.7, 1.073, 18.064], [0.826, 7.608, 15.767], [6.797, 2.924, 18.194], [6.734, 4.478, 21.787], [2.879, 2.721, 19.735], [0.084, 2.845, 19.938], [0.9, 2.213, 16.41], [4.206, 0.976, 21.592], [7.056, 6.226, 23.605], [4.246, 9.728, 23.55], [2.81, 9.716, 19.228], [6.429, 9.53, 17.772], [8.201, 0.977, 23.174], [5.326, 6.27, 19.894], [4.246, 6.224, 23.546], [8.206, 7.976, 23.177], [1.489, 7.976, 21.786], [2.952, 4.474, 23.176], [7.053, 2.729, 23.604], [6.736, 7.975, 21.788], [5.616, 2.728, 22.076], [7.055, 9.726, 23.603], [9.214, 1.139, 19.448], [8.033, 6.321, 19.617], [5.617, 9.726, 22.077], [7.894, 4.571, 17.856], [7.702, 7.961, 17.586], [0.366, 2.727, 22.073], [5.53, 5.857, 15.99], [8.204, 4.477, 23.176], [1.48, 0.976, 21.786], [4.743, 1.564, 16.142], [0.368, 6.228, 22.077], [5.382, 2.724, 19.948], [1.444, 2.792, 18.272], [4.211, 7.982, 21.595], [4.243, 2.726, 23.545], [5.783, 10.238, 15.915], [2.822, 6.312, 19.666], [7.604, 5.6, 14.047], [1.876, 5.464, 13.024], [6.246, 4.099, 14.742], [3.825, 6.155, 13.808], [2.473, 7.036, 16.942], [1.66, 0.532, 15.595], [3.649, 5.396, 15.866], [0.69, 0.869, 18.708], [3.787, 8.635, 12.77], [5.139, 8.008, 17.872], [5.613, 0.784, 12.447], [8.815, 7.232, 12.037], [4.887, 10.016, 13.715], [5.934, 8.04, 13.784], [7.901, 7.645, 13.702], [9.475, 2.226, 15.872], [6.562, 2.641, 16.107], [6.541, 6.192, 18.0], [8.703, 9.402, 14.122]]}, "structure_after_r2SCAN": {"cell_angstrom": [10.5, 10.5, 29.0], "elements": "O Si O Si O O O Si Si Si Si O O O O O O O Si O O O O O O O O Si Si O O O Si Si Si Si O O O O O Si O Si Si O O Si O O O Si Si Si O O Si O O O O O O O O O O Si Si O O Si O O O O Hf O Hf O Hf O O O O O O O Hf O O O O Hf O Hf Hf Hf Hf Hf O O O O O O O O Hf Hf O O O O O O O O Hf Hf O O Hf O Hf O O Hf O Hf O Hf O O Hf O Hf O Hf Hf O Hf O O O O O Sc Sc O O Sc Zr O O O O O Sc O Zr Sc O Sc O", "tags": "111000110111011110001100110111010010110011110001111000000001000001000001122112111111121221121221221122221211112111222112122222222112112122121122111111111111111111111", "positions_angstrom": [[6.659, 3.191, 12.929], [1.411, 9.934, 18.345], [7.024, 2.193, 10.402], [8.991, 2.382, 6.497], [5.299, 9.043, 7.396], [9.316, 6.219, 5.411], [3.588, 0.697, 14.591], [10.311, 10.289, 10.44], [4.609, 7.704, 7.979], [3.067, 3.038, 11.283], [6.042, 2.298, 11.733], [1.343, 10.207, 9.921], [9.418, 9.768, 7.758], [10.375, 0.968, 14.395], [6.917, 5.6, 9.779], [2.455, 3.595, 12.649], [4.27, 5.319, 9.611], [3.86, 3.095, 8.284], [1.38, 1.75, 6.856], [6.755, 5.609, 5.404], [10.296, 10.457, 12.032], [4.987, 7.692, 9.545], [10.026, 8.776, 5.41], [5.055, 3.831, 6.145], [4.688, 3.1, 11.252], [9.144, 0.774, 9.825], [8.08, 2.36, 7.851], [5.477, 6.238, 10.13], [10.047, 6.203, 11.442], [1.085, 6.62, 11.504], [10.437, 7.407, 7.609], [0.947, 9.235, 14.198], [5.292, 5.45, 6.077], [2.692, 6.386, 6.428], [2.525, 0.721, 9.521], [8.342, 5.941, 9.037], [5.46, 6.487, 11.726], [9.578, 5.556, 10.016], [0.071, 2.704, 6.769], [8.96, 0.892, 5.792], [2.286, 3.945, 10.112], [10.18, 10.092, 13.575], [10.092, 5.069, 12.708], [9.325, 5.328, 14.141], [9.948, 10.167, 6.26], [8.339, 5.241, 7.596], [8.464, 3.611, 5.578], [7.733, 1.394, 9.177], [9.69, 6.871, 14.662], [9.441, 4.095, 15.091], [8.694, 1.697, 17.354], [4.161, 2.634, 6.762], [5.199, 0.071, 7.911], [8.218, 5.172, 5.977], [0.951, 0.298, 6.258], [2.693, 2.35, 6.09], [10.4, 7.28, 5.978], [2.547, 5.174, 7.521], [3.906, 0.121, 8.889], [9.998, 8.736, 10.1], [8.208, 7.57, 8.878], [5.4, 6.366, 7.444], [3.919, 6.022, 5.394], [6.625, 0.3, 8.619], [1.715, 1.569, 8.419], [2.75, 1.498, 10.912], [4.995, 1.237, 6.785], [9.597, 8.398, 8.608], [3.162, 4.442, 8.849], [3.12, 7.67, 7.322], [1.366, 6.71, 5.576], [4.711, 7.336, 12.884], [3.314, 1.517, 17.264], [1.916, 9.784, 23.317], [1.917, 6.286, 23.322], [0.269, 4.49, 17.776], [4.137, 4.536, 19.243], [1.915, 2.783, 23.318], [4.18, 8.007, 19.24], [4.345, 3.576, 15.15], [4.25, 1.128, 19.164], [0.166, 6.288, 19.678], [1.382, 9.595, 16.753], [5.447, 4.418, 17.796], [2.807, 4.55, 17.537], [4.322, 4.536, 21.308], [8.168, 2.822, 19.56], [9.571, 4.541, 21.307], [3.067, 8.034, 22.893], [5.423, 9.77, 19.572], [0.39, 9.246, 19.417], [9.575, 8.034, 21.308], [1.609, 5.901, 14.811], [3.064, 1.034, 22.89], [6.842, 1.036, 21.504], [9.289, 4.626, 19.207], [0.481, 9.784, 21.788], [5.732, 6.285, 21.792], [1.445, 6.102, 18.096], [9.211, 7.988, 18.904], [9.568, 1.04, 21.305], [1.596, 4.536, 21.503], [9.608, 9.788, 23.256], [9.606, 2.788, 23.258], [10.495, 7.389, 17.328], [9.609, 6.286, 23.264], [8.274, 9.93, 18.928], [5.791, 1.129, 17.802], [0.942, 7.678, 15.545], [6.908, 2.965, 17.945], [6.846, 4.537, 21.502], [2.986, 2.783, 19.484], [0.188, 2.902, 19.661], [0.976, 2.273, 16.179], [4.318, 1.035, 21.308], [7.168, 6.285, 23.321], [4.358, 9.786, 23.266], [2.917, 9.778, 18.963], [6.539, 9.589, 17.511], [8.313, 1.036, 22.89], [5.441, 6.328, 19.606], [4.358, 6.283, 23.261], [8.318, 8.035, 22.892], [1.601, 8.035, 21.502], [3.064, 4.533, 22.892], [7.165, 2.788, 23.319], [6.848, 8.034, 21.504], [5.728, 2.787, 21.792], [7.167, 9.784, 23.318], [9.33, 1.187, 19.182], [8.142, 6.382, 19.332], [5.729, 9.784, 21.793], [7.996, 4.613, 17.599], [7.816, 8.024, 17.306], [0.479, 2.786, 21.789], [5.625, 5.928, 15.759], [8.316, 4.536, 22.891], [1.593, 1.035, 21.501], [4.839, 1.637, 15.892], [0.481, 6.286, 21.792], [5.491, 2.778, 19.676], [1.552, 2.861, 18.01], [4.323, 8.041, 21.311], [4.355, 2.785, 23.26], [5.878, 10.288, 15.665], [2.929, 6.37, 19.422], [7.73, 5.637, 13.921], [1.921, 5.452, 12.874], [6.341, 4.18, 14.565], [3.852, 6.184, 13.658], [2.61, 7.12, 16.724], [1.744, 0.611, 15.354], [3.734, 5.448, 15.672], [0.811, 0.933, 18.46], [3.848, 8.655, 12.629], [5.258, 8.068, 17.598], [5.712, 0.819, 12.338], [8.876, 7.236, 11.931], [4.957, 10.036, 13.564], [5.974, 8.065, 13.698], [7.946, 7.681, 13.571], [9.538, 2.284, 15.646], [6.691, 2.673, 15.862], [6.653, 6.249, 17.736], [8.772, 9.431, 13.977]]}, "run_times": ["melt and quench of 2 cells with the learned potential PET-MAD, 64 runs (165 atoms): 1,986 to 4,777 s each on 4 vCPUs (AMD EPYC, Intel Xeon).", "r²SCAN relaxation, 128 runs (165 atoms): 116 to 967 s each on 16 vCPUs (AMD EPYC, Intel Xeon).", "HSE06 single point, 4 runs (165 atoms): 430 to 681 s each on 16 vCPUs (AMD EPYC)."]}